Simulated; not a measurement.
{"formula": "KZn4(BO3)3", "space_group": "P2/c", "property": "refractive index and optical absorption", "method": {"name": "r²SCAN by independent particles, moved to HSE06's gap, without excitons, local fields, phonons or spin–orbit coupling", "program": "dft", "known_error": "In our tests on 54 crystals with direct gaps over 1.2 eV, it missed the refractive index measured below the gap by 3% on average, while Abbe numbers were about a quarter too high, and absorption near the edge was often only half the measured."}, "notes": ["The remaining notes are on the crystal's structure and ground state.", "The gap in r²SCAN is typically 20 to 30% too narrow, by our tests."], "structure": {"cell": {"a": 6.891, "b": 4.99, "c": 12.508, "beta": 92.81}, "sites": [["K", "2e", 0, 0.2012, 0.25], ["Zn", "4g", 0.208, 0.337, 0.5601], ["Zn", "4g", 0.4881, 0.1515, 0.1231], ["B", "2f", 0.5, 0.6557, 0.25], ["B", "4g", 0.1868, 0.1507, 0.9502], ["O", "2f", 0.5, 0.3793, 0.25], ["O", "4g", 0.039, 0.2497, 0.8882], ["O", "4g", 0.2576, 0.1091, 0.4337], ["O", "4g", 0.2742, 0.2943, 0.0347], ["O", "4g", 0.4072, 0.2066, 0.6674]], "relaxed_in": "r²SCAN", "starting_structure": "a measured one from the Crystallography Open Database"}, "values": {"refractive_index_at_long_wavelengths": 1.63, "electronic_permittivity": 2.65, "refractive_index_at_589_nm": 1.64, "refractive_index_at_589_nm_by_polarisation": {"at 40° from c": 1.6, "along b": 1.66, "at 43° from a": 1.67}, "birefringence_at_long_wavelengths": 0.061, "birefringence_at_589_nm": 0.064, "abbe_number": 57, "onset_of_direct_absorption_at_1_per_μm_eV": 5.43, "onset_above_band_gap_eV": 0.67, "onset_of_direct_absorption_at_10_per_μm_eV": 6.62, "direct_absorption_at_589_nm_per_μm": 0, "efficiency_of_an_ideal_solar_cell_0.5_μm_thick_by_direct_absorption_percent": 0.0}, "ground_state": {"method": "r²SCAN", "program": "dft", "energy_above_hull_meV_per_atom": 14, "magnetic_order": "none"}, "notes_on_the_results": {"notes": ["Every transition is moved up by 1.34 eV, which makes the least direct gap 4.78 eV, as in HSE06. The band gap in HSE06 is 4.75 eV, and without phonons nothing is absorbed between the two.", "The transition across r²SCAN's least direct gap, at Γ, is forbidden or nearly so: its Kane energy 2|p|²/m is under 0.01 eV. The first transition at that point whose mean Kane energy is 1 eV or more lies 0.87 eV higher.", "Direct absorption that is under 1 per μm, but can still matter in a thick piece, begins at the least direct gap of 4.78 eV.", "Some polarisation reaches 1 per μm at 5.31 eV, and at 5.67 eV all of them do, a spread of 0.36 eV. The first polarisation lies along b and the last at 30° from a, 90° apart.", "The onsets share the error of HSE06's gap. In our tests on crystals other than halides to which it gave 4 to 6 eV, HSE06 missed 14 measured band gaps by 0.4 eV on average, nearly always too narrow, and 28 edges of absorption by as much, either way."]}, "run_times": {"this_property": ["HSE06 single point with band energies (34 atoms, 18 k-points, bands at 6 k-points): 31 s on 16 vCPUs (AMD EPYC).", "r²SCAN single point with independent-particle optics, 2 runs (34 atoms, 40 k-points): 10 s (1 k-point for the optics, 52 empty bands) and 2.1 min (95 empty bands) on 16 vCPUs (AMD EPYC).", "Together these used 44 vCPU-minutes."]}}